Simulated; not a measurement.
{"material": "amorphous Be₀.₈Ta₀.₂O₁.₁₁N₀.₁₂ on Ge", "family": "amorphous insulators on silicon, germanium and other cubic channels", "design": {"channel": "Ge", "host": "Be", "guest": "Ta", "share": 0.2, "nitrogen": 0.1}, "what": "one periodic stack of amorphous Be₀.₈Ta₀.₂O₁.₁₁N₀.₁₂ and Ge(001), with two interfaces", "formula": "Be60Ta15Ge88N11O97", "method": "A stack is periodic, with two abrupt interfaces on Ge(001), and has no native oxide, interlayer, hydrogen or fixed charge. The insulator has just enough extra anions to take the electrons of the faces' cut bonds. The insulator was melted and quenched between the faces by the learned potential PET-MAD, with every mass set to 25 u, under restraints that keep the channel whole, its back bonds free of anions, the anions apart and the film unpolarised. Then r²SCAN relaxed it for up to about eight steps at one k-point, with the channel's inner planes held, and lined up the two sides by the potentials at their atoms. The insulator's edges are medians over 6 cells of the glass alone, which PET-MAD quenched and r²SCAN relaxed. They are from PBE0 with 1/ε∞ of exact exchange, in one snapshot of PET-MAD's zero-point and 300 K vibrations. The channel's edges are HSE06's at r²SCAN's lattice, with the valence edge raised as spin–orbit coupling raises r²SCAN's. The code is our DFT code, but for the channel's lattice and spin–orbit shift and the glass's ε∞, which are VASP's.", "check_against_measurements": {"summary": "This method failed its check, against internal photoemission from one group on 12 channels and photoemission from seven groups on silicon. Between channels, a change in the insulator's conduction edge over the channel's valence edge was 0.68 eV off (root mean square), where 0.5 was allowed and predicting no change gives 0.70. A change of insulator was 0.69 eV off for electrons, against 0.64, and 0.87 for holes, against 0.92. Without silica, both were about twice as far off as predicting no change. Against internal photoemission, the conduction edges of insulators other than silica lay 0.5 eV too low on silicon, on average, and 0.5 eV too high on germanium. Barriers for holes were 0.7 eV too high on average, and Al₂O₃'s and HfO₂'s on silicon 0.9 to 2.3 eV too high. Nine of the alloy channels weren't compared, SiGe among them. The channel's gap, which the barrier for electrons subtracts, is unchecked, as are the density, the permittivity and the bonds.", "properties": {}}, "caveats": ["The potential feels no long-range field, and it sets where the ions near the interface end up, and so the interface's dipole. Melting eight pairs again in r²SCAN moved their mean barriers by up to 0.7 eV, and the standard errors leave that out.", "A stack has a gap if r²SCAN gives it over 0.3 eV at its one k-point. The others are averaged in, and the mean is unsound if they are the majority.", "By our own rule, a cell is partly crystallised if its cations' strongest Bragg peak is over half a perfect crystal's. Glassy ones have 0.15 to 0.4 of it, and some lie between.", "The hybrid's gaps of these glasses can miss those of real films by about 2 eV either way. Silica's is 9.9 eV against a measured 8.9 (Afanas'ev and Stesmans, 2000)."], "this_stack": {"electron_barrier_ev": 3.07, "hole_barrier_ev": 2.275, "r2scan_gap_at_one_k_point_ev": 0.376}, "mean_of_all_stacks": {"electron_barrier_ev": 2.541, "hole_barrier_ev": 2.804, "percent_with_a_gap": 90.0}, "partly_crystallised": false, "strongest_bragg_peak_of_the_cations": 0.177, "mean_atom_of_the_channel_faces": {"bonds_to_insulator_anions": 1.938, "bonds_to_insulator_cations": 0.0, "bonds_along_the_face": 0.0, "share_with_under_four_bonds": 0.062}, "largest_force_left_ev_angstrom": 0.292, "quench_ps": 14.7, "structure_from_learned_potential": {"lattice_angstrom": [[11.361, 0.0, 0.0], [0.0, 11.361, 0.0], [0.0, 0.0, 31.621]], "sites_fractional": [["Ge", 0.0069, 0.0088, 0.4336], ["Ge", 0.2178, 0.212, 0.4483], ["Ge", 0.9684, 0.4777, 0.4601], ["Ge", 0.2561, 0.7873, 0.4501], ["Ge", 0.4738, 0.9897, 0.4529], ["Ge", 0.7638, 0.2565, 0.4498], ["Ge", 0.5337, 0.5426, 0.4625], ["Ge", 0.8085, 0.799, 0.4498], ["Ge", 0.1169, 0.3783, 0.4101], ["Ge", 0.3733, 0.1254, 0.403], ["Ge", 0.1317, 0.8762, 0.3954], ["Ge", 0.3757, 0.6249, 0.4131], ["Ge", 0.6192, 0.3844, 0.411], ["Ge", 0.8705, 0.1364, 0.3982], ["Ge", 0.6304, 0.8823, 0.4105], ["Ge", 0.879, 0.6253, 0.4079], ["Ge", 0.005, 0.2569, 0.3587], ["Ge", 0.2564, 0.0043, 0.3558], ["Ge", 0.0003, 0.7442, 0.3588], ["Ge", 0.25, 0.5021, 0.3641], ["Ge", 0.5046, 0.2546, 0.3618], ["Ge", 0.7461, 0.0006, 0.3596], ["Ge", 0.501, 0.75, 0.3641], ["Ge", 0.7476, 0.5008, 0.3624], ["Ge", 0.125, 0.125, 0.3144], ["Ge", 0.375, 0.375, 0.3144], ["Ge", 0.125, 0.625, 0.3144], ["Ge", 0.375, 0.875, 0.3144], ["Ge", 0.625, 0.125, 0.3144], ["Ge", 0.875, 0.375, 0.3144], ["Ge", 0.625, 0.625, 0.3144], ["Ge", 0.875, 0.875, 0.3144], ["Ge", 0.0, 0.0, 0.2695], ["Ge", 0.25, 0.25, 0.2695], ["Ge", 0.0, 0.5, 0.2695], ["Ge", 0.25, 0.75, 0.2695], ["Ge", 0.5, 0.0, 0.2695], ["Ge", 0.75, 0.25, 0.2695], ["Ge", 0.5, 0.5, 0.2695], ["Ge", 0.75, 0.75, 0.2695], ["Ge", 0.125, 0.375, 0.2246], ["Ge", 0.375, 0.125, 0.2246], ["Ge", 0.125, 0.875, 0.2246], ["Ge", 0.375, 0.625, 0.2246], ["Ge", 0.625, 0.375, 0.2246], ["Ge", 0.875, 0.125, 0.2246], ["Ge", 0.625, 0.875, 0.2246], ["Ge", 0.875, 0.625, 0.2246], ["Ge", 0.0, 0.25, 0.1796], ["Ge", 0.25, 0.0, 0.1796], ["Ge", 0.0, 0.75, 0.1796], ["Ge", 0.25, 0.5, 0.1796], ["Ge", 0.5, 0.25, 0.1796], ["Ge", 0.75, 0.0, 0.1796], ["Ge", 0.5, 0.75, 0.1796], ["Ge", 0.75, 0.5, 0.1796], ["Ge", 0.125, 0.125, 0.1347], ["Ge", 0.375, 0.375, 0.1347], ["Ge", 0.125, 0.625, 0.1347], ["Ge", 0.375, 0.875, 0.1347], ["Ge", 0.625, 0.125, 0.1347], ["Ge", 0.875, 0.375, 0.1347], ["Ge", 0.625, 0.625, 0.1347], ["Ge", 0.875, 0.875, 0.1347], ["Ge", 0.996, 0.0063, 0.0916], ["Ge", 0.2529, 0.2463, 0.0883], ["Ge", 0.0053, 0.4949, 0.0882], ["Ge", 0.2522, 0.7504, 0.087], ["Ge", 0.4981, 0.9997, 0.0884], ["Ge", 0.7507, 0.2516, 0.0884], ["Ge", 0.4971, 0.5063, 0.0889], ["Ge", 0.7567, 0.7426, 0.0944], ["Ge", 0.1261, 0.3662, 0.0415], ["Ge", 0.3741, 0.1231, 0.0401], ["Ge", 0.1209, 0.8851, 0.0483], ["Ge", 0.3778, 0.6275, 0.0386], ["Ge", 0.6293, 0.3858, 0.046], ["Ge", 0.8738, 0.1236, 0.0439], ["Ge", 0.635, 0.8655, 0.0527], ["Ge", 0.8826, 0.6307, 0.0484], ["Ge", 0.0141, 0.2243, 0.9964], ["Ge", 0.2143, 0.0201, 0.9971], ["Ge", 0.9765, 0.7831, 0.0057], ["Ge", 0.2668, 0.4756, 0.9959], ["Ge", 0.4903, 0.2769, 0.0033], ["Ge", 0.7662, 0.9674, 0.0055], ["Ge", 0.5408, 0.7402, 0.0009], ["Ge", 0.746, 0.5287, 0.0026], ["N", 0.0239, 0.8779, 0.9002], ["Be", 0.2343, 0.1211, 0.8408], ["Be", 0.1485, 0.965, 0.8038], ["Ta", 0.0242, 0.8609, 0.5209], ["O", 0.4891, 0.3347, 0.7236], ["O", 0.3163, 0.458, 0.7849], ["O", 0.6883, 0.5717, 0.6509], ["O", 0.248, 0.4054, 0.5498], ["Be", 0.8916, 0.8885, 0.763], ["Be", 0.8762, 0.3214, 0.6114], ["Be", 0.9733, 0.3609, 0.5301], ["O", 0.38, 0.3726, 0.9839], ["O", 0.8659, 0.9263, 0.5613], ["O", 0.6473, 0.4814, 0.7696], ["Ta", 0.515, 0.8824, 0.8383], ["O", 0.8329, 0.7557, 0.6748], ["O", 0.2571, 0.8565, 0.6087], ["O", 0.0592, 0.2518, 0.5308], ["O", 0.5525, 0.3872, 0.6339], ["Be", 0.8132, 0.6334, 0.6483], ["Ta", 0.0882, 0.0468, 0.9064], ["O", 0.8336, 0.7658, 0.7604], ["O", 0.619, 0.0892, 0.5658], ["O", 0.1496, 0.852, 0.8277], ["O", 0.9544, 0.3535, 0.7384], ["O", 0.1549, 0.7864, 0.4934], ["Be", 0.9846, 0.3885, 0.7916], ["N", 0.4072, 0.2783, 0.5867], ["Be", 0.6119, 0.1506, 0.516], ["Be", 0.6495, 0.5773, 0.8066], ["O", 0.7371, 0.9917, 0.7711], ["Be", 0.112, 0.9274, 0.7217], ["O", 0.1982, 0.6618, 0.7865], ["Be", 0.0529, 0.1675, 0.7991], ["O", 0.5175, 0.5746, 0.8192], ["O", 0.834, 0.3509, 0.8926], ["Be", 0.4677, 0.6933, 0.7914], ["O", 0.3486, 0.2907, 0.6606], ["Be", 0.9068, 0.4208, 0.9291], ["N", 0.9739, 0.6839, 0.8266], ["O", 0.0905, 0.1134, 0.6697], ["Be", 0.5348, 0.5872, 0.8737], ["Be", 0.1524, 0.4875, 0.8999], ["O", 0.1016, 0.1747, 0.7528], ["Be", 0.3317, 0.9634, 0.6044], ["O", 0.9185, 0.9198, 0.8115], ["O", 0.7329, 0.6648, 0.8269], ["O", 0.4431, 0.4731, 0.5017], ["O", 0.3057, 0.2279, 0.4949], ["Be", 0.8427, 0.702, 0.8027], ["O", 0.4179, 0.9138, 0.8874], ["O", 0.3376, 0.1009, 0.7195], ["Be", 0.7086, 0.4142, 0.8875], ["O", 0.6581, 0.535, 0.8956], ["Be", 0.6255, 0.6407, 0.6161], ["Be", 0.9124, 0.8727, 0.6801], ["Be", 0.0376, 0.1272, 0.5512], ["Be", 0.5346, 0.2602, 0.858], ["O", 0.8719, 0.3505, 0.4749], ["O", 0.381, 0.7769, 0.8199], ["O", 0.7715, 0.1419, 0.9252], ["Ta", 0.7421, 0.8141, 0.5524], ["N", 0.0765, 0.7165, 0.9673], ["O", 0.4309, 0.0722, 0.9444], ["Ta", 0.9947, 0.5662, 0.5736], ["N", 0.5502, 0.1354, 0.6433], ["Be", 0.4551, 0.7941, 0.9141], ["O", 0.1167, 0.0971, 0.4597], ["Ta", 0.9689, 0.652, 0.8851], ["O", 0.3679, 0.8831, 0.4692], ["Ta", 0.4832, 0.4091, 0.7767], ["O", 0.9172, 0.5869, 0.6244], ["O", 0.6549, 0.8922, 0.6143], ["O", 0.4229, 0.5264, 0.8939], ["O", 0.6413, 0.0314, 0.9769], ["Ta", 0.7913, 0.4223, 0.7399], ["Be", 0.2124, 0.4395, 0.819], ["O", 0.7841, 0.1129, 0.8422], ["Ta", 0.9832, 0.2095, 0.7049], ["Be", 0.3448, 0.01, 0.9135], ["O", 0.4922, 0.0167, 0.8043], ["Ta", 0.8026, 0.2783, 0.8266], ["O", 0.1973, 0.971, 0.7584], ["N", 0.1026, 0.1086, 0.9683], ["O", 0.8608, 0.9523, 0.6462], ["O", 0.4075, 0.6476, 0.7488], ["O", 0.8501, 0.1316, 0.7175], ["Be", 0.3646, 0.4037, 0.885], ["Be", 0.3922, 0.7422, 0.7135], ["O", 0.2091, 0.9163, 0.686], ["Be", 0.1556, 0.3041, 0.5607], ["O", 0.2488, 0.0872, 0.8877], ["O", 0.7802, 0.7395, 0.5002], ["O", 0.5685, 0.8014, 0.7843], ["O", 0.9717, 0.1146, 0.5939], ["N", 0.8707, 0.8776, 0.9763], ["Be", 0.5225, 0.9814, 0.9593], ["Be", 0.3917, 0.6419, 0.6335], ["O", 0.5547, 0.7355, 0.8813], ["O", 0.5089, 0.8432, 0.9594], ["Be", 0.0816, 0.6068, 0.8019], ["O", 0.3365, 0.7233, 0.9286], ["O", 0.504, 0.0569, 0.5018], ["N", 0.009, 0.5009, 0.5125], ["Be", 0.5291, 0.8325, 0.6036], ["O", 0.3591, 0.5153, 0.6173], ["O", 0.7235, 0.3682, 0.6915], ["O", 0.5659, 0.2799, 0.5305], ["O", 0.9813, 0.9022, 0.7221], ["O", 0.6576, 0.3344, 0.853], ["O", 0.4225, 0.8796, 0.7242], ["Be", 0.4129, 0.3898, 0.6276], ["O", 0.2374, 0.9383, 0.9459], ["O", 0.6591, 0.8841, 0.6962], ["O", 0.4626, 0.9491, 0.5889], ["O", 0.5729, 0.2465, 0.9572], ["O", 0.7416, 0.2496, 0.7723], ["Be", 0.053, 0.1886, 0.6252], ["O", 0.6501, 0.6411, 0.9768], ["O", 0.6865, 0.8956, 0.8504], ["Be", 0.3097, 0.959, 0.7221], ["Be", 0.5312, 0.9828, 0.5441], ["Be", 0.2983, 0.587, 0.768], ["Ta", 0.3959, 0.3298, 0.5293], ["Ta", 0.5863, 0.9353, 0.7429], ["Be", 0.2461, 0.7657, 0.8132], ["O", 0.7162, 0.151, 0.4847], ["O", 0.2335, 0.5143, 0.9424], ["O", 0.9782, 0.7299, 0.5544], ["Be", 0.2951, 0.2151, 0.6184], ["Be", 0.0112, 0.839, 0.8342], ["O", 0.0878, 0.4717, 0.8025], ["O", 0.7455, 0.2927, 0.6042], ["O", 0.8403, 0.5674, 0.7231], ["Be", 0.2339, 0.118, 0.7566], ["O", 0.937, 0.3965, 0.5765], ["Be", 0.6657, 0.1489, 0.9528], ["O", 0.9563, 0.2806, 0.6509], ["O", 0.2993, 0.145, 0.8008], ["O", 0.8512, 0.4337, 0.8034], ["Be", 0.256, 0.4997, 0.5865], ["Be", 0.4849, 0.1866, 0.9179], ["O", 0.5052, 0.7034, 0.6151], ["Be", 0.5802, 0.0205, 0.6101], ["Be", 0.7857, 0.9783, 0.82], ["Be", 0.7296, 0.1245, 0.7462], ["O", 0.1069, 0.0753, 0.8302], ["O", 0.43, 0.2889, 0.8907], ["N", 0.8218, 0.7242, 0.9051], ["Ta", 0.1697, 0.7806, 0.9263], ["N", 0.9308, 0.8997, 0.469], ["O", 0.0086, 0.4954, 0.9042], ["Ta", 0.5884, 0.2472, 0.5965], ["O", 0.7219, 0.6819, 0.5847], ["O", 0.2314, 0.4206, 0.867], ["O", 0.9806, 0.1573, 0.8975], ["Be", 0.1988, 0.0362, 0.6582], ["O", 0.5735, 0.1346, 0.8825], ["N", 0.4881, 0.2752, 0.8075], ["Be", 0.6602, 0.4407, 0.6566], ["O", 0.3327, 0.7131, 0.6713], ["O", 0.2994, 0.0767, 0.6299], ["O", 0.9741, 0.2623, 0.8159], ["O", 0.8181, 0.5139, 0.9531], ["Be", 0.8746, 0.2303, 0.9184], ["O", 0.1445, 0.5697, 0.5925], ["Be", 0.2591, 0.8159, 0.6526], ["Be", 0.7337, 0.6107, 0.9264], ["Be", 0.704, 0.7541, 0.8656], ["Be", 0.435, 0.1448, 0.8016], ["Be", 0.8975, 0.0043, 0.6028], ["Be", 0.7396, 0.8801, 0.6541], ["Be", 0.705, 0.1133, 0.8828], ["Be", 0.3371, 0.59, 0.9202], ["O", 0.0845, 0.0016, 0.5372], ["Ta", 0.4565, 0.1943, 0.6899], ["O", 0.5845, 0.1028, 0.7295], ["O", 0.9338, 0.3049, 0.9584], ["O", 0.5992, 0.8662, 0.5337], ["O", 0.165, 0.2463, 0.6038], ["Be", 0.8286, 0.7, 0.7197], ["O", 0.1474, 0.6598, 0.8848], ["Be", 0.8907, 0.8397, 0.9266]]}, "structure_after_r2scan": {"lattice_angstrom": [[11.361, 0.0, 0.0], [0.0, 11.361, 0.0], [0.0, 0.0, 31.621]], "sites_fractional": [["Ge", 0.0045, 0.0072, 0.4343], ["Ge", 0.2157, 0.2093, 0.4463], ["Ge", 0.9661, 0.4766, 0.4599], ["Ge", 0.2482, 0.7843, 0.4495], ["Ge", 0.4685, 0.9862, 0.4516], ["Ge", 0.7578, 0.2554, 0.4494], ["Ge", 0.5362, 0.5528, 0.469], ["Ge", 0.8073, 0.7972, 0.4499], ["Ge", 0.1152, 0.3778, 0.4095], ["Ge", 0.373, 0.125, 0.4015], ["Ge", 0.1271, 0.874, 0.3942], ["Ge", 0.3763, 0.6216, 0.4134], ["Ge", 0.6111, 0.3882, 0.4117], ["Ge", 0.8678, 0.1348, 0.3982], ["Ge", 0.6287, 0.8808, 0.4102], ["Ge", 0.8758, 0.6238, 0.4072], ["Ge", 0.0035, 0.2555, 0.3589], ["Ge", 0.2547, 0.0023, 0.3562], ["Ge", 0.997, 0.7413, 0.3582], ["Ge", 0.2499, 0.5026, 0.3639], ["Ge", 0.5053, 0.2556, 0.3614], ["Ge", 0.7449, 0.9988, 0.3594], ["Ge", 0.4989, 0.7485, 0.3642], ["Ge", 0.7445, 0.498, 0.3625], ["Ge", 0.125, 0.125, 0.3144], ["Ge", 0.375, 0.375, 0.3144], ["Ge", 0.125, 0.625, 0.3144], ["Ge", 0.375, 0.875, 0.3144], ["Ge", 0.625, 0.125, 0.3144], ["Ge", 0.875, 0.375, 0.3144], ["Ge", 0.625, 0.625, 0.3144], ["Ge", 0.875, 0.875, 0.3144], ["Ge", 0.0, 0.0, 0.2695], ["Ge", 0.25, 0.25, 0.2695], ["Ge", 0.0, 0.5, 0.2695], ["Ge", 0.25, 0.75, 0.2695], ["Ge", 0.5, 0.0, 0.2695], ["Ge", 0.75, 0.25, 0.2695], ["Ge", 0.5, 0.5, 0.2695], ["Ge", 0.75, 0.75, 0.2695], ["Ge", 0.125, 0.375, 0.2246], ["Ge", 0.375, 0.125, 0.2246], ["Ge", 0.125, 0.875, 0.2246], ["Ge", 0.375, 0.625, 0.2246], ["Ge", 0.625, 0.375, 0.2246], ["Ge", 0.875, 0.125, 0.2246], ["Ge", 0.625, 0.875, 0.2246], ["Ge", 0.875, 0.625, 0.2246], ["Ge", 0.0, 0.25, 0.1796], ["Ge", 0.25, 0.0, 0.1796], ["Ge", 0.0, 0.75, 0.1796], ["Ge", 0.25, 0.5, 0.1796], ["Ge", 0.5, 0.25, 0.1796], ["Ge", 0.75, 0.0, 0.1796], ["Ge", 0.5, 0.75, 0.1796], ["Ge", 0.75, 0.5, 0.1796], ["Ge", 0.125, 0.125, 0.1347], ["Ge", 0.375, 0.375, 0.1347], ["Ge", 0.125, 0.625, 0.1347], ["Ge", 0.375, 0.875, 0.1347], ["Ge", 0.625, 0.125, 0.1347], ["Ge", 0.875, 0.375, 0.1347], ["Ge", 0.625, 0.625, 0.1347], ["Ge", 0.875, 0.875, 0.1347], ["Ge", 0.9959, 0.006, 0.0908], ["Ge", 0.2522, 0.2461, 0.088], ["Ge", 0.0046, 0.4952, 0.0882], ["Ge", 0.2518, 0.7502, 0.0873], ["Ge", 0.4969, 0.9998, 0.0887], ["Ge", 0.7509, 0.2514, 0.0887], ["Ge", 0.4969, 0.5064, 0.0886], ["Ge", 0.7562, 0.7427, 0.0941], ["Ge", 0.1236, 0.3645, 0.0408], ["Ge", 0.3724, 0.1209, 0.039], ["Ge", 0.1196, 0.8816, 0.0471], ["Ge", 0.3765, 0.6273, 0.0379], ["Ge", 0.6276, 0.3834, 0.0454], ["Ge", 0.8715, 0.1236, 0.0427], ["Ge", 0.6341, 0.8673, 0.0525], ["Ge", 0.8817, 0.6303, 0.0472], ["Ge", 0.0121, 0.2227, 0.9949], ["Ge", 0.2095, 0.019, 0.9959], ["Ge", 0.9742, 0.7824, 0.004], ["Ge", 0.267, 0.4722, 0.9964], ["Ge", 0.4885, 0.2744, 0.0027], ["Ge", 0.7642, 0.9668, 0.0045], ["Ge", 0.5389, 0.7413, 0.0011], ["Ge", 0.7413, 0.529, 0.0027], ["N", 0.0168, 0.8746, 0.8984], ["Be", 0.2268, 0.1176, 0.8377], ["Be", 0.1422, 0.9639, 0.8], ["Ta", 0.0146, 0.8534, 0.5222], ["O", 0.4673, 0.3381, 0.7246], ["O", 0.3081, 0.4568, 0.7872], ["O", 0.6711, 0.5434, 0.6458], ["O", 0.2376, 0.4014, 0.5481], ["Be", 0.9027, 0.8661, 0.7607], ["Be", 0.8557, 0.325, 0.611], ["Be", 0.9591, 0.3536, 0.5271], ["O", 0.3774, 0.3686, 0.983], ["O", 0.8617, 0.9125, 0.5602], ["O", 0.64, 0.4827, 0.7672], ["Ta", 0.509, 0.8804, 0.8371], ["O", 0.8138, 0.7518, 0.673], ["O", 0.2515, 0.8362, 0.605], ["O", 0.0481, 0.2458, 0.5278], ["O", 0.5254, 0.3534, 0.6438], ["Be", 0.797, 0.5971, 0.6564], ["Ta", 0.0846, 0.0437, 0.9047], ["O", 0.8409, 0.7456, 0.7588], ["O", 0.6101, 0.0828, 0.5653], ["O", 0.1446, 0.8541, 0.8259], ["O", 0.9438, 0.3536, 0.7353], ["O", 0.1458, 0.7821, 0.4919], ["Be", 0.9762, 0.3867, 0.7888], ["N", 0.3965, 0.2758, 0.5857], ["Be", 0.6023, 0.1464, 0.5152], ["Be", 0.6432, 0.5774, 0.8046], ["O", 0.7187, 0.9933, 0.7703], ["Be", 0.1056, 0.9232, 0.7173], ["O", 0.1904, 0.6586, 0.7872], ["Be", 0.0464, 0.1666, 0.7957], ["O", 0.5125, 0.573, 0.8185], ["O", 0.8329, 0.3521, 0.8911], ["Be", 0.4594, 0.6921, 0.7907], ["O", 0.3223, 0.2725, 0.6592], ["Be", 0.904, 0.4207, 0.9284], ["N", 0.9697, 0.6794, 0.8286], ["O", 0.0778, 0.1097, 0.6665], ["Be", 0.5306, 0.5847, 0.8731], ["Be", 0.1476, 0.476, 0.9019], ["O", 0.0951, 0.176, 0.7494], ["Be", 0.3176, 0.9484, 0.5989], ["O", 0.9121, 0.9121, 0.8078], ["O", 0.7266, 0.6636, 0.8255], ["O", 0.44, 0.4778, 0.505], ["O", 0.3041, 0.2297, 0.492], ["Be", 0.841, 0.6944, 0.8036], ["O", 0.4123, 0.9086, 0.8872], ["O", 0.3309, 0.0995, 0.7158], ["Be", 0.7063, 0.4127, 0.886], ["O", 0.6543, 0.5324, 0.8951], ["Be", 0.6139, 0.6222, 0.613], ["Be", 0.9004, 0.8646, 0.6773], ["Be", 0.0293, 0.1218, 0.5498], ["Be", 0.5298, 0.2571, 0.8572], ["O", 0.8682, 0.3483, 0.4734], ["O", 0.3742, 0.7734, 0.82], ["O", 0.7701, 0.1426, 0.923], ["Ta", 0.729, 0.805, 0.5521], ["N", 0.0697, 0.7132, 0.9642], ["O", 0.4272, 0.0698, 0.9431], ["Ta", 0.9794, 0.5555, 0.5754], ["N", 0.5339, 0.1197, 0.6409], ["Be", 0.4532, 0.7913, 0.9137], ["O", 0.1181, 0.0931, 0.4583], ["Ta", 0.9694, 0.656, 0.8872], ["O", 0.3589, 0.8834, 0.4664], ["Ta", 0.474, 0.4093, 0.7776], ["O", 0.8957, 0.5731, 0.6245], ["O", 0.6447, 0.8778, 0.6113], ["O", 0.4176, 0.5231, 0.893], ["O", 0.641, 0.029, 0.9746], ["Ta", 0.7783, 0.4184, 0.7367], ["Be", 0.2035, 0.4346, 0.8196], ["O", 0.7802, 0.1103, 0.8399], ["Ta", 0.9734, 0.2075, 0.7027], ["Be", 0.3414, 0.0074, 0.9119], ["O", 0.4819, 0.0144, 0.8036], ["Ta", 0.7962, 0.276, 0.8242], ["O", 0.1872, 0.9698, 0.7541], ["N", 0.0979, 0.1056, 0.9665], ["O", 0.8495, 0.9457, 0.6438], ["O", 0.398, 0.6447, 0.7488], ["O", 0.8445, 0.1262, 0.7173], ["Be", 0.3594, 0.3994, 0.8844], ["Be", 0.3812, 0.7382, 0.7132], ["O", 0.2019, 0.9141, 0.6813], ["Be", 0.142, 0.3013, 0.5578], ["O", 0.244, 0.0816, 0.8847], ["O", 0.7848, 0.7359, 0.5002], ["O", 0.5595, 0.8004, 0.7829], ["O", 0.9574, 0.1093, 0.5911], ["N", 0.8688, 0.8776, 0.9752], ["Be", 0.5201, 0.9801, 0.9583], ["Be", 0.3813, 0.631, 0.6344], ["O", 0.5511, 0.7331, 0.8807], ["O", 0.5075, 0.8419, 0.9589], ["Be", 0.0752, 0.6023, 0.803], ["O", 0.3367, 0.7183, 0.9304], ["O", 0.4955, 0.0536, 0.5007], ["N", 0.0038, 0.4955, 0.5125], ["Be", 0.5158, 0.8187, 0.6034], ["O", 0.3469, 0.5035, 0.6184], ["O", 0.7119, 0.3471, 0.6921], ["O", 0.5548, 0.2737, 0.5299], ["O", 0.9762, 0.8898, 0.7182], ["O", 0.6537, 0.3316, 0.8524], ["O", 0.4106, 0.8757, 0.7229], ["Be", 0.3923, 0.3754, 0.6295], ["O", 0.234, 0.937, 0.9446], ["O", 0.6459, 0.8867, 0.6939], ["O", 0.453, 0.9353, 0.5854], ["O", 0.5713, 0.2435, 0.9566], ["O", 0.7326, 0.2473, 0.7705], ["Be", 0.0356, 0.1864, 0.6228], ["O", 0.6452, 0.6398, 0.9776], ["O", 0.6815, 0.893, 0.8486], ["Be", 0.3023, 0.9591, 0.7178], ["Be", 0.5233, 0.974, 0.5417], ["Be", 0.2899, 0.5838, 0.7688], ["Ta", 0.3873, 0.3315, 0.5283], ["Ta", 0.5736, 0.9369, 0.7408], ["Be", 0.2386, 0.7626, 0.8135], ["O", 0.7083, 0.1502, 0.4842], ["O", 0.2301, 0.5097, 0.9428], ["O", 0.9812, 0.7191, 0.5558], ["Be", 0.2757, 0.2041, 0.6156], ["Be", 0.0067, 0.8416, 0.8348], ["O", 0.0798, 0.4669, 0.8021], ["O", 0.7173, 0.3177, 0.6096], ["O", 0.8198, 0.5591, 0.709], ["Be", 0.2272, 0.118, 0.7526], ["O", 0.9143, 0.3872, 0.5728], ["Be", 0.6655, 0.1476, 0.9515], ["O", 0.9395, 0.2767, 0.6482], ["O", 0.2915, 0.1432, 0.7975], ["O", 0.8428, 0.4323, 0.7996], ["Be", 0.242, 0.487, 0.5882], ["Be", 0.483, 0.1835, 0.917], ["O", 0.4948, 0.6905, 0.6152], ["Be", 0.5664, 0.0084, 0.6081], ["Be", 0.7781, 0.9741, 0.8166], ["Be", 0.7204, 0.1218, 0.7449], ["O", 0.0998, 0.0738, 0.8265], ["O", 0.4259, 0.2852, 0.8904], ["N", 0.8172, 0.7221, 0.9044], ["Ta", 0.1716, 0.7776, 0.926], ["N", 0.9282, 0.8975, 0.4682], ["O", 0.0072, 0.4974, 0.9055], ["Ta", 0.5691, 0.2363, 0.5963], ["O", 0.6989, 0.6645, 0.5774], ["O", 0.2241, 0.414, 0.8678], ["O", 0.9793, 0.1551, 0.8953], ["Be", 0.1844, 0.0317, 0.6533], ["O", 0.5712, 0.1314, 0.8815], ["N", 0.4812, 0.2734, 0.8073], ["Be", 0.6564, 0.4054, 0.6496], ["O", 0.3221, 0.7061, 0.6711], ["O", 0.275, 0.0641, 0.6201], ["O", 0.9662, 0.26, 0.8126], ["O", 0.8134, 0.5113, 0.9531], ["Be", 0.874, 0.2303, 0.9161], ["O", 0.1256, 0.545, 0.5971], ["Be", 0.2504, 0.8072, 0.6502], ["Be", 0.7329, 0.6072, 0.9249], ["Be", 0.6985, 0.7521, 0.8644], ["Be", 0.4271, 0.1436, 0.7991], ["Be", 0.8886, 0.9962, 0.6008], ["Be", 0.7288, 0.8689, 0.6528], ["Be", 0.7028, 0.1106, 0.881], ["Be", 0.3331, 0.5857, 0.9204], ["O", 0.0769, 0.9951, 0.5363], ["Ta", 0.4512, 0.1998, 0.6876], ["O", 0.5715, 0.1053, 0.7275], ["O", 0.9335, 0.303, 0.9563], ["O", 0.5953, 0.863, 0.5278], ["O", 0.1483, 0.2446, 0.6009], ["Be", 0.8203, 0.6925, 0.7166], ["O", 0.1505, 0.6647, 0.8831], ["Be", 0.8834, 0.841, 0.9251]]}, "definitions": "The barrier for holes is the channel's valence edge less the insulator's, and that for electrons is the insulator's conduction edge less the channel's. By our own rule, the glass's valence edge passes over one filled level for every 20 anions, which in oxides usually puts it 0.2 to 0.7 eV under the highest, and with nitrogen can put it further. Its conduction edge passes over up to as many empty levels that are spread over fewer than ten atoms.", "run_times": ["r²SCAN and HSE06 on the channel's crystal in our DFT code (8 atoms): 44 s on 16 vCPUs (Intel Xeon).", "melt, quench and vibrations of the glass with PET-MAD, 6 runs (134 atoms): 3,016 to 3,770 s each on 4 vCPUs (AMD EPYC).", "r²SCAN relaxation of the glass in our DFT code, 6 runs (134 atoms): 160 to 392 s each on 16 vCPUs (AMD EPYC, Intel Xeon).", "levels of the glass in our DFT code, once with HSE06 and twice with dielectric-dependent PBE0, 6 runs (134 atoms): 211 to 524 s each on 16 vCPUs (AMD EPYC, Intel Xeon).", "melt and quench of the insulator on the channel with PET-MAD, 10 runs (271 atoms): 754 to 2,541 s each on 16 vCPUs (AMD EPYC, Intel Xeon).", "r²SCAN relaxation of the stack in our DFT code, 10 runs (271 atoms): 244 to 403 s each on 16 vCPUs (AMD EPYC, Intel Xeon)."]}